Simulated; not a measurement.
{"series": "O between Mo(110) and Ru(0001)", "what_changes": "its amount", "about": "These values are gathered from the members' own records, and the series may have further members that aren't given here. A pair of members is compared in the methods that have both. The methods disagree on it if two put it in opposite orders, each by more than any stated margin, and it's otherwise too close to tell if one is within that margin. Signs are counted likewise. A percentage is null where the mean size is within the margin. Agreement between methods doesn't show that they're right.", "quantities": [{"quantity": "the specific resistance at 300 K, in fΩ m²", "methods_and_checks": ["Landauer transmission at zero bias between perfect leads, by plane-wave DFT, with every method on one structure. The value is 1/G − (1/G₁ + 1/G₂)/2, where G₁ and G₂ are the ballistic conductances of the two leads alone. A join with foreign atoms is in the lowest form that was found with the conductors' faces free to rearrange, and not as a process would leave it. Leads of one conductor are aligned or twinned, so their clean join has no ordinary grain boundary and little or no resistance, whereas two conductors' has its own. Its values can differ twofold between nearly tied forms, or between repeats. This method missed its lab check. On sharp joins of 27 pairs of elemental metals, the main method differed from the resistances measured in cold, mostly sputtered multilayers by a factor of 1.8 on average, with 16 too high, and several off by over threefold. A magnet counted by a quarter of the sum of its two spins' resistances. Without the 4 pairs that mix most in those samples the mean factor was 1.6. Where two pairs' measurements differ by over 75%, it ordered them rightly 83% of the time. Through a layer of h-BN it was many orders of magnitude under the one measurement, whose transferred sheet may not have been in clean contact. We found no usable measurement for a conducting liner, a residue or a compound's join."], "members": [{"member": "about 3 O atoms per nm²", "note": "It has 3.1 per nm². 14:15 cells of Mo:Ru, with their closest rows 11° apart and strains of up to 1.4%. From the bottom up, the repeat's layers of atoms around the O are 14 Mo / 14 Mo / 3 O / 13 Mo / 15 Ru, with 2.2, 1.5, 0.9 and 2.3 Å between their mean heights. The plane there that the fewest bonds between the leads' atoms cross has 77% as many as in the lower crystal, counting a bond as fading from 2.77 to 3.1 Å. Other forms, in r²SCAN: 0.949 (0.05 J/m² higher) and 0.936 (0.05 J/m² higher).", "r²SCAN": 0.978, "PBEsol": 0.931, "LAK": 1.04}, {"member": "about 7.5 O atoms per nm²", "note": "It has 7.2 per nm². 14:15 cells of Mo:Ru, with their closest rows 11° apart and strains of up to 1.4%. From the bottom up, the repeat's layers of atoms around the O are 14 Mo / 14 Mo / 7 O / 15 Mo / 15 Ru, with 2.2, 1.5, 1.3 and 2.2 Å between their mean heights. The plane there that the fewest bonds between the leads' atoms cross has 25% as many as in the lower crystal, counting a bond as fading from 2.77 to 3.1 Å. Other forms, in r²SCAN: 1.37 (0.01 J/m² higher) and 1.44 (0.01 J/m² higher).", "r²SCAN": 1.47, "PBEsol": 1.37, "LAK": 1.58}, {"member": "about 15 O atoms per nm²", "note": "It has 15.5 per nm². 14:15 cells of Mo:Ru, with their closest rows 11° apart and strains of up to 1.4%. From the bottom up, the repeat's layers of atoms around the O are 14 Mo / 14 Mo / 15 O / 15 Mo / 15 Ru, with 2.2, 1.9, 1.4 and 2.2 Å between their mean heights. One plane there is crossed by no bond of under 3.1 Å between the leads' atoms. Other forms, in r²SCAN: 3.61 (0.08 J/m² higher) and 3.24 (0.15 J/m² higher).", "r²SCAN": 4.3, "PBEsol": 3.61, "LAK": 4.97}, {"member": "about 28 O atoms per nm²", "note": "It has 29.0 per nm². 14:15 cells of Mo:Ru, with their closest rows 11° apart and strains of up to 1.4%. From the bottom up, the repeat's layers of atoms around the O are 14 Mo / 14 Mo / 3 O / 10 Mo / 11 O + 4 Mo (over 1.4 Å) / 14 O / 14 Mo + 1 Ru / 15 Ru, with 2.3, 1.2, 1.0, 1.5, 2.3, 1.3 and 2.2 Å between their mean heights. The plane there that the fewest bonds between the leads' atoms cross has 5% as many as in the lower crystal, counting a bond as fading from 2.77 to 3.1 Å. r²SCAN's resistance is with spin, and with moments of up to 1.5 μB at or near the join. Without spin the same structure has 7.38 fΩ m² (56% less). PBEsol kept moments too, so the value without spin needn't be the truer one. In PBEsol and LDA: some or all of the moments that the run started with faded. The largest moment between the leads is 1.5 μB in r²SCAN, 0.6 μB in PBEsol and 0.0 μB in LDA. Other forms, in r²SCAN: 19.5 (0.06 J/m² higher) and 18.7 (0.07 J/m² higher).", "r²SCAN": 16.7, "PBEsol": 7.44, "LDA": 6.29}, {"member": "about 45 O atoms per nm²", "note": "It has 45.5 per nm². 14:15 cells of Mo:Ru, with their closest rows 11° apart and strains of up to 1.4%. From the bottom up, the repeat's layers of atoms around the O are 14 Mo / 14 Mo / 13 O / 1 O / 15 O + 6 Mo (over 1.7 Å) / 8 Mo / 15 O / 14 Mo / 15 Ru, with 2.2, 1.3, 0.7, 1.7, 1.5, 1.5, 1.4 and 2.1 Å between their mean heights. The plane there that the fewest bonds between the leads' atoms cross has 4% as many as in the lower crystal, counting a bond as fading from 2.77 to 3.1 Å. r²SCAN's resistance is with spin, and with moments of up to 0.9 μB at or near the join. Without spin the same structure has 7.49 fΩ m² (37% less). PBEsol and LDA lost those moments, which may be an artefact of r²SCAN, so the value without spin is the one to compare across methods. In PBEsol and LDA: some or all of the moments that the run started with faded. The largest moment between the leads is 0.9 μB in r²SCAN, 0.0 μB in PBEsol and 0.0 μB in LDA. Other forms, in r²SCAN: 26.5 (0.01 J/m² higher).", "r²SCAN": 11.8, "PBEsol": 6.45, "LDA": 6.37}], "agreement": {"margin": 0.02, "all methods": {"on_each_member's_sign": {"agree": 5, "disagree": 0}, "on_each_pair's_order": {"agree": 9, "disagree": 1}}, "PBEsol against r²SCAN": {"on_each_member's_sign": {"agree": 5, "disagree": 0}, "on_each_pair's_order": {"agree": 10, "disagree": 0}, "mean_difference": -3.09, "mean_absolute_difference_as_percent_of_the_mean_size": 43.8, "mean_absolute_difference_in_changes_between_members_as_percent_of_their_mean_size": 56.7}, "LAK against r²SCAN": {"on_each_member's_sign": {"agree": 3, "disagree": 0}, "on_each_pair's_order": {"agree": 3, "disagree": 0}, "mean_difference": 0.281, "mean_absolute_difference_as_percent_of_the_mean_size": 12.5, "mean_absolute_difference_in_changes_between_members_as_percent_of_their_mean_size": 18.3}, "LDA against r²SCAN": {"on_each_member's_sign": {"agree": 2, "disagree": 0}, "on_each_pair's_order": {"agree": 0, "disagree": 1}, "mean_difference": -7.92, "mean_absolute_difference_as_percent_of_the_mean_size": 55.6, "mean_absolute_difference_in_changes_between_members_as_percent_of_their_mean_size": 101.6}}}, {"quantity": "the least work of separation that was found, with the foreign atoms free to take either face, in J/m²", "methods_and_checks": ["Plane-wave DFT, at 0 K, with the other methods as single points. A join with foreign atoms is in the lowest form that was found with the conductors' faces free to rearrange, and not as a process would leave it. Leads of one conductor are aligned or twinned, so their clean join has no ordinary grain boundary and little or no resistance, whereas two conductors' has its own. Its values can differ twofold between nearly tied forms, or between repeats. The work of separation is the least that was found for a cut at the join, with the foreign atoms free to take any place on either face, so a fast crack may need more. The leads' atoms only relax after each such move, though that can rebuild a face. None comes from or goes to the bulk on parting, so the faces keep any vacancies of the join. Works of adhesion missed our lab check, on 12 similar pairs, nearly all with Cu. Clean cells at 0 K differed from the measurements, most of which were made hot, by 99% of their size on average (10 too high)."], "members": [{"member": "about 3 O atoms per nm²", "note": "It has 3.1 per nm². 14:15 cells of Mo:Ru, with their closest rows 11° apart and strains of up to 1.4%. From the bottom up, the repeat's layers of atoms around the O are 14 Mo / 14 Mo / 3 O / 13 Mo / 15 Ru, with 2.2, 1.5, 0.9 and 2.3 Å between their mean heights. The plane there that the fewest bonds between the leads' atoms cross has 77% as many as in the lower crystal, counting a bond as fading from 2.77 to 3.1 Å.", "r²SCAN": 3.9, "PBEsol": 4.17, "RPBE": 3.15}, {"member": "about 7.5 O atoms per nm²", "note": "It has 7.2 per nm². 14:15 cells of Mo:Ru, with their closest rows 11° apart and strains of up to 1.4%. From the bottom up, the repeat's layers of atoms around the O are 14 Mo / 14 Mo / 7 O / 15 Mo / 15 Ru, with 2.2, 1.5, 1.3 and 2.2 Å between their mean heights. The plane there that the fewest bonds between the leads' atoms cross has 25% as many as in the lower crystal, counting a bond as fading from 2.77 to 3.1 Å.", "r²SCAN": 2.77, "PBEsol": 2.92, "RPBE": 1.95}, {"member": "about 15 O atoms per nm²", "note": "It has 15.5 per nm². 14:15 cells of Mo:Ru, with their closest rows 11° apart and strains of up to 1.4%. From the bottom up, the repeat's layers of atoms around the O are 14 Mo / 14 Mo / 15 O / 15 Mo / 15 Ru, with 2.2, 1.9, 1.4 and 2.2 Å between their mean heights. One plane there is crossed by no bond of under 3.1 Å between the leads' atoms.", "r²SCAN": 1.76, "PBEsol": 1.69, "RPBE": 0.71}, {"member": "about 28 O atoms per nm²", "note": "It has 29.0 per nm². 14:15 cells of Mo:Ru, with their closest rows 11° apart and strains of up to 1.4%. From the bottom up, the repeat's layers of atoms around the O are 14 Mo / 14 Mo / 3 O / 10 Mo / 11 O + 4 Mo (over 1.4 Å) / 14 O / 14 Mo + 1 Ru / 15 Ru, with 2.3, 1.2, 1.0, 1.5, 2.3, 1.3 and 2.2 Å between their mean heights. The plane there that the fewest bonds between the leads' atoms cross has 5% as many as in the lower crystal, counting a bond as fading from 2.77 to 3.1 Å. On parting, 2 Mo of the leads moved by over 1 Å (up to 2.5), and the work includes whatever that rebuilding gains. A small or negative work, as in RPBE, is unsure, since these methods have no long-range dispersion and only r²SCAN relaxed the gap. A negative one can mean that the rearranged halves lie lower, or that the faces repel at that gap in that method.", "r²SCAN": 0.84, "PBEsol": 0.64, "RPBE": -0.06}, {"member": "about 45 O atoms per nm²", "note": "It has 45.5 per nm². 14:15 cells of Mo:Ru, with their closest rows 11° apart and strains of up to 1.4%. From the bottom up, the repeat's layers of atoms around the O are 14 Mo / 14 Mo / 13 O / 1 O / 15 O + 6 Mo (over 1.7 Å) / 8 Mo / 15 O / 14 Mo / 15 Ru, with 2.2, 1.3, 0.7, 1.7, 1.5, 1.5, 1.4 and 2.1 Å between their mean heights. The plane there that the fewest bonds between the leads' atoms cross has 4% as many as in the lower crystal, counting a bond as fading from 2.77 to 3.1 Å. On parting, 2 Mo of the leads moved by over 1 Å (up to 1.5), and the work includes whatever that rebuilding gains.", "r²SCAN": 0.95, "PBEsol": 0.9, "RPBE": 0.16}], "agreement": {"margin": 0.05, "all methods": {"on_each_member's_sign": {"agree": 4, "disagree": 1}, "on_each_pair's_order": {"agree": 10, "disagree": 0}}, "PBEsol against r²SCAN": {"on_each_member's_sign": {"agree": 5, "disagree": 0}, "on_each_pair's_order": {"agree": 10, "disagree": 0}, "mean_difference": 0.02, "mean_absolute_difference_as_percent_of_the_mean_size": 7.2, "mean_absolute_difference_in_changes_between_members_as_percent_of_their_mean_size": 14.6}, "RPBE against r²SCAN": {"on_each_member's_sign": {"agree": 4, "disagree": 1}, "on_each_pair's_order": {"agree": 10, "disagree": 0}, "mean_difference": -0.862, "mean_absolute_difference_as_percent_of_the_mean_size": 42.2, "mean_absolute_difference_in_changes_between_members_as_percent_of_their_mean_size": 8.9}}}]}